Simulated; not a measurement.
{"formula": "Y4Mg5Co2", "space_group": "P2/m", "property": "magnetic moments under pressure", "method": {"name": "r²SCAN, from cells of slightly less and more volume with the shape and atoms relaxed, at 0 K", "program": "dft", "known_error": "In our tests of r²SCAN on three strongly magnetic metals, the net moment's fall with pressure was within 12% of the measured one in two of them, but three times too small in YFe₂, and in 29 crystals whose d ln m/d ln V was 1 or more, another meta-GGA found no magnetic order in half, and typically differed by a factor of two in the rest."}, "notes": ["The remaining notes are on the crystal's structure and ground state.", "r²SCAN puts the magnetic metals Cr, Fe and Co too low in energy beside many of their compounds, so one that has been made can seem unstable, most of all where that element is among its competing phases.", "r²SCAN can give a metal moments that are too large, or that the real one lacks, and can choose the wrong order."], "values": {"log_moment_slope_with_log_volume": 0.86, "hydrostatic_bulk_modulus_GPa": 43.0}, "structure": {"cell": {"a": 7.912, "b": 3.583, "c": 9.625, "beta": 95.11}, "sites": [["Y", "2m", 0.2879, 0, 0.5579], ["Y", "2m", 0.3337, 0, 0.1679], ["Mg", "1b", 0, 0.5, 0], ["Mg", "2n", 0.0474, 0.5, 0.3258], ["Mg", "2n", 0.3241, 0.5, 0.8586], ["Co", "2n", 0.4385, 0.5, 0.3771]], "relaxed_in": "r²SCAN", "starting_structure": "a calculated one from the Alexandria database"}, "ground_state": {"method": "r²SCAN", "program": "dft", "energy_above_hull_meV_per_atom": 66, "magnetic_order": "antiferromagnetic"}, "notes_on_the_results": {"notes": ["With 2% less and more volume (steps of 0.02 in ln V), and the shape and atoms relaxed, in the same magnetic order, the pressure changes by +0.89 and −0.83 GPa, which is a bulk modulus of 43.0 GPa. Each 1% of volume changes a by 0.35%, b by 0.39% and c by 0.27%, and the angles too.", "The integral of the spin density's size, which is 0.41 μB per atom, changes by −1.75% when squeezed and by +1.68% when stretched, so d ln m/d ln V is 0.86."]}, "run_times": {"this_property": ["r²SCAN relaxation in a fixed cell, 9 runs (22 atoms, 180 k-points, spin-polarised): from 1.7 min (2 steps) to 5.2 min (3 steps) on 16 vCPUs (Intel Xeon), summing to 29 min."]}}